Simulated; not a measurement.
{"formula": "CsHgScTe3", "space_group": "Cmcm", "property": "electric field gradients and quadrupole couplings", "method": {"name": "r²SCAN+rVV10", "program": "dft", "known_error": "These runs use's own PAW data, which differ from the ground state's."}, "notes": ["The gradients are for atoms at rest. Vzz is the tensor's principal value of largest size. A coupling is the size of eQVzz/h, for the isotope's tabulated quadrupole moment Q (Stone, IAEA, INDC(NDS)-0833, 2021). A site's number counts its element's sites in the structure's order.", "Spin–orbit coupling is left out, which can move the gradients at and beside Hg and Te. In our tests it moved some heavy elements' by next to nothing, and Bi's in Bi₂Se₃ by over half.", "We haven't compared a gradient at Hg with measurement, so the known error doesn't cover it.", "The remaining notes are on the crystal's structure and ground state.", "Without spin–orbit coupling, a narrow gap in r²SCAN+rVV10 of a compound of Sb, Te, Hg or Tl can be too wide as well as too narrow.", "With spin–orbit coupling a gap in r²SCAN+rVV10 is usually too narrow, so it needn't be nearer the real one than the gap without."], "values": {"sites": {"Cs": {"Vzz_1e21_V_per_m2": 5.08, "asymmetry": 0.08, "isotope": "133Cs", "quadrupole_coupling_size_MHz": 0.421, "highest_NQR_line_MHz": 0.09}, "Hg": {"Vzz_1e21_V_per_m2": -12.0, "asymmetry": 0.77, "Vzz_axis": "along c", "isotope": "201Hg", "quadrupole_coupling_size_MHz": 112, "highest_NQR_line_MHz": 61.5}, "Sc": {"Vzz_1e21_V_per_m2": 2.4, "asymmetry": 0.2, "isotope": "45Sc", "quadrupole_coupling_size_MHz": 12.8, "highest_NQR_line_MHz": 2.72}, "Te1": {"Vzz_1e21_V_per_m2": -10.3, "asymmetry": 0.73}, "Te2": {"Vzz_1e21_V_per_m2": 31.3, "asymmetry": 0.2}}}, "structure": {"cell": {"a": 4.349, "b": 16.723, "c": 11.476}, "sites": [["Cs", "4c", 0, 0.2472, 0.25], ["Hg", "4c", 0, 0.5479, 0.25], ["Sc", "4a", 0, 0, 0], ["Te", "4c", 0, 0.9371, 0.25], ["Te", "8f", 0, 0.3798, 0.5339]], "relaxed_in": "r²SCAN+rVV10", "starting_structure": "a calculated one, made by putting other elements into a structure from the Materials Project or the Crystallography Open Database and relaxing it with the learned potential PET-OMat"}, "ground_state": {"method": "r²SCAN+rVV10", "program": "dft", "energy_above_hull_meV_per_atom": 4, "magnetic_order": "none"}, "run_times": {"this_property": ["r²SCAN+rVV10 single point with electric field gradients (12 atoms, 120 k-points): 45 s on 4 vCPUs (Intel Xeon)."]}}